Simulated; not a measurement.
{"formula": "NdAlO3", "space_group": "R-3c", "property": "formation and cohesive energy", "units": {"formation energy": "eV per atom"}, "notes": ["These energies are for 0 K, without zero-point motion, and without spin–orbit coupling unless their method names it.", "The starting structure is a calculated one from the Materials Project, with 10 atoms in the primitive cell.", "Our PAW files hold the 4f electrons of Nd in the core, as those of a trivalent ion, so its 4f moments and levels are left out unless a method treats that shell by name.", "A method without structure_from relaxed the crystal itself. Its time sums all of its runs on this crystal, with any search of magnetic orders. A method with structure_from starts from that ground state, whose runs its time leaves out, and so does one with relaxed_again_from, which then relaxes the crystal by its own method. Runs on elements and free atoms, which many crystals share, are mostly left out too. Machines differ, so like runs' times can differ severalfold. K-points are counted before symmetry."], "calculated": {"the local density approximation": [{"method": "LDA", "program": "dft", "notes": ["Its PAW files were made for PBE, and in tests two programs' LDA formation energies typically differed by 0.01 eV per atom, and by 0.02 in oxides."], "values": {"formation energy": -3.66}, "vCPU_hours": 0.013, "longest_run": "LDA relaxation (10 atoms, 108 k-points, 6 steps): 5 s on 4 vCPUs (AMD EPYC)"}], "GGAs": [{"method": "BLYP", "program": "dft", "values": {"formation energy": -3.35}, "vCPU_hours": 0.017, "longest_run": "BLYP relaxation (10 atoms, 108 k-points, 7 steps): 6 s on 4 vCPUs (AMD EPYC)"}, {"method": "PBE", "program": "dft", "values": {"formation energy": -3.216}, "vCPU_hours": 0.013, "longest_run": "PBE relaxation (10 atoms, 108 k-points, 6 steps): 5 s on 4 vCPUs (AMD EPYC)"}, {"method": "PBEsol", "program": "dft", "values": {"formation energy": -3.346}, "vCPU_hours": 0.013, "longest_run": "PBEsol relaxation (10 atoms, 108 k-points, 6 steps): 5 s on 4 vCPUs (AMD EPYC)"}, {"method": "revPBE", "program": "dft", "values": {"formation energy": -3.035}, "vCPU_hours": 0.016, "longest_run": "revPBE relaxation (10 atoms, 108 k-points, 7 steps): 6 s on 4 vCPUs (AMD EPYC)"}, {"method": "RPBE", "program": "dft", "values": {"formation energy": -3.011}, "vCPU_hours": 0.017, "longest_run": "RPBE relaxation (10 atoms, 108 k-points, 7 steps): 6 s on 4 vCPUs (AMD EPYC)"}], "GGAs with dispersion forces": [{"method": "PBE+D3", "program": "dft", "values": {"formation energy": -3.334}, "vCPU_hours": 0.014, "longest_run": "PBE+D3 relaxation (10 atoms, 108 k-points, 5 steps): 4 s on 4 vCPUs (AMD EPYC)"}, {"method": "revPBE+D3", "program": "dft", "values": {"formation energy": -3.262}, "vCPU_hours": 0.017, "longest_run": "revPBE+D3 relaxation (10 atoms, 108 k-points, 5 steps): 4 s on 4 vCPUs (AMD EPYC)"}], "meta-GGAs": [{"method": "r²SCAN", "program": "dft", "values": {"formation energy": -3.577}, "vCPU_hours": 0.027, "longest_run": "r²SCAN relaxation (10 atoms, 108 k-points, 6 steps): 8 s on 4 vCPUs (AMD EPYC)"}, {"method": "r²SCAN+D3", "program": "dft", "values": {"formation energy": -3.636}, "vCPU_hours": 0.024, "longest_run": "r²SCAN+D3 relaxation (10 atoms, 108 k-points, 6 steps): 8 s on 4 vCPUs (AMD EPYC)"}, {"method": "r²SCAN+D4", "program": "dft", "values": {"formation energy": -3.638}, "vCPU_hours": 0.027, "longest_run": "r²SCAN+D4 relaxation (10 atoms, 108 k-points, 6 steps): 8 s on 4 vCPUs (AMD EPYC)"}, {"method": "r²SCAN+rVV10", "program": "dft", "values": {"formation energy": -3.656}, "vCPU_hours": 0.04, "longest_run": "r²SCAN+rVV10 relaxation (10 atoms, 108 k-points, 6 steps): 14 s on 4 vCPUs (AMD EPYC)"}], "hybrid functionals": [{"method": "B3LYP", "program": "dft", "values": {"formation energy": -3.559}, "vCPU_hours": 0.17, "longest_run": "B3LYP relaxation (10 atoms, 3×3×3 k-mesh, 6 steps): 21 s on 16 vCPUs (AMD EPYC)"}, {"method": "HSE06", "program": "dft", "values": {"formation energy": -3.399}, "vCPU_hours": 0.38, "longest_run": "HSE06 relaxation (10 atoms, 3×3×3 k-mesh, 5 steps): 61 s on 16 vCPUs (AMD EPYC)"}, {"method": "HSE06+D3", "program": "dft", "values": {"formation energy": -3.534}, "vCPU_hours": 0.23, "longest_run": "HSE06+D3 relaxation (10 atoms, 3×3×3 k-mesh, 6 steps): 20 s on 16 vCPUs (AMD EPYC)"}, {"method": "HSEsol", "program": "dft", "values": {"formation energy": -3.52}, "vCPU_hours": 0.43, "longest_run": "HSEsol relaxation (10 atoms, 3×3×3 k-mesh, 6 steps): 70 s on 16 vCPUs (AMD EPYC)"}, {"method": "PBE0", "program": "dft", "values": {"formation energy": -3.428}, "vCPU_hours": 0.25, "longest_run": "PBE0 relaxation (10 atoms, 3×3×3 k-mesh, 6 steps): 32 s on 16 vCPUs (AMD EPYC)"}, {"method": "r²SCAN0", "program": "dft", "values": {"formation energy": -3.671}, "vCPU_hours": 0.22, "longest_run": "r²SCAN0 relaxation (10 atoms, 3×3×3 k-mesh, 6 steps): 31 s on 16 vCPUs (AMD EPYC)"}, {"method": "r²SCANh", "program": "dft", "values": {"formation energy": -3.615}, "vCPU_hours": 0.16, "longest_run": "r²SCANh relaxation (10 atoms, 3×3×3 k-mesh, 5 steps): 21 s on 16 vCPUs (AMD EPYC)"}]}}